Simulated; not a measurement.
{"property": "core-level binding energies and their shifts (XPS)", "surface": "amorphous SiO₂ with 4.1 OH per nm²", "species": "tBuNH2 (tert-butylamine), adsorbed whole. No atom of it is within bonding distance of the surface. It donates 2 hydrogen bonds and accepts 1 hydrogen bond.", "structure_from": "r²SCAN+rVV10 in our DFT code relaxed it, after a search with a learned potential. It's the lowest structure found in which the adsorbate stays whole, but the search also met a lower product of a reaction. In that functional it lies at -1.24 eV from the clean slab and the free adsorbate.", "series": ["Core levels after adsorption of ammonia and the primary amines, RNH2, on amorphous SiO₂ with 4.1 OH per nm², changing the group R", "Core levels after adsorption of tBuNH2 on hydroxylated amorphous oxides, changing the oxide", "Core levels after adsorption of tBuNH2 on hydroxylated SiO₂, changing its form and face", "Core levels after adsorption of tBuNH2 on the metals, nitrides and oxides that meet in selective deposition, changing the surface"], "slab": "The slab was cut from a glass that the learned potential PET-MAD-S 1.6 quenched from the melt, and that r²SCAN+rVV10 relaxed to zero stress. Its lower part is held, and the cut bonds there are capped with H or OH. That potential chose which silanols to condense, and annealed the top, and r²SCAN+rVV10 then chose among several forms. Here its cell has 60 O, 29 Si, 23 H, 4 C and N in all, on 1.45 nm², which makes 0.69 of the added species per nm². This is one patch of 1.5 nm² of one glass, whose sites differ from each other and from other patches'. It has strained small rings, and hollows about 5 Å deep. The clean face is metastable, as a rearranged form of a slab of 101 atoms lies about 1.6 eV lower in r²SCAN+rVV10.", "definition": "A binding energy is the energy that takes one electron out of that atom's core shell, with the other electrons relaxed and the nuclei held, as in the main line of an X-ray photoelectron spectrum (XPS). It counts from the clean face's vacuum level, with the substrate's own lines held where they are on the clean face, as spectra are aligned in practice. A measured spectrum counts from the sample's Fermi level, and so lies several eV lower, so it's the distances between the lines here, the substrate's included, that compare with one. A shift is this line less the other, so that a positive one is a higher binding energy. Its initial-state part is the change in the depth of the shell's Kohn–Sham level without a hole, and its final-state part is the rest, which is negative where the hole is better screened. Satellites, multiplets and vibrations are left out.", "method": "Plane-wave PAW DFT in VASP 6.6.1, in r²SCAN, HSE06 and PBEsol, all on that one structure, with a cutoff of 450 eV, real-space projectors, Gaussian smearing of 0.05 eV, the Γ point, and the Coulomb kernel cut off across the vacuum. The PAW files are O, Si_GW, H, C and N_GW. Each energy is the difference of two self-consistent total energies, with and without the hole (ΔSCF). The hole is spherical and has no spin, and the rest of the core is frozen. The runs have no spin. The electron leaves the slab. Our own classical correction turns the thin slab, with a hole in every cell, into a thick solid with one hole. It treats the hole as a charge in a layered dielectric (after Komsa and Pasquarello, Phys. Rev. Lett. 110, 095505, 2013), whose permittivity is the slab's own answer to a field in r²SCAN. With a hole the bands' fillings are held, with few or no empty bands, so VASP's warnings of too few bands and of their order are expected. The energy is minimised until a step gains under 3 meV, or for at most 16 steps (twice, if those still gain over 30), in PBEsol from the ground state's orbitals, and then in each other functional from the last one's. That aims at the state which grows out of the ground state, though where the hole pulls an empty level down, electrons can drift into it. Charges are Bader's, from critic2, and count the hole's own. They're only a rough guide to a shift, since a hole makes its atom's basin swell, and the border between two atoms of one element moves easily. So a species' gain of Bader electrons overstates what the hole draws from the slab, most of all where its atom is bonded to the surface. A bond here is a distance within about 0.4 Å of the sum of two covalent radii.", "scale": "The calculation gives only differences, so each functional is made to match one measured line of each element, which no shift depends on: N 1s at 405.52 eV in NH3 gas (as given by Jana and Herbert, 2023); C 1s at 290.84 eV in CH4 gas (as given by Wang and Chong, 2025); O 1s at 539.9 eV in H2O gas (as given by Ozaki et al., 2016); Si 2p3/2 at 107.1 eV in SiH4 gas (our estimate from the 107.3 eV that Ozaki et al., 2016 give for Si 2p, which we take for the doublet's centre).", "known_errors": "Our lab check was on OH, water and small molecules on oxides, half of them on TiO₂. r²SCAN missed 14 measured shifts between two lines of one element in one sample by 0.30 eV on average, or 11% of their mean size (HSE06 by 0.31 eV and PBEsol by 0.29 eV), and by 1.1 at most, and had the right sign in 14 of the 14 of 0.2 eV or more. It missed 4 distances between lines of unlike elements by 0.34 eV on average, or 0.16% (HSE06 by 0.26 eV and PBEsol by 0.53 eV), and by 0.5 at most. That met our own marks. It had no case like this one, with such a species on this sort of substrate, so these values' errors may be larger. On the molecules by which we chose the PAW files, r²SCAN's shifts differed on average from those of all-electron PySCF, whose whole core relaxes, by 0.04 eV for N (1%; 8 molecules; 0.02 eV in the final-state part alone), 0.05 eV for C (1%; 10 molecules; 0.03 eV in the final-state part alone), 0.03 eV for O (2%; 8 molecules; 0.05 eV in the final-state part alone) and 0.18 eV for Si (7%; 6 molecules; 0.11 eV in the final-state part alone). In tests on a few insulators and semiconductors, a line moved by 0.03 eV on average and 0.16 at most with the holes twice as far apart, at the same coverage (21 holes, in PBEsol); by 0.03 eV on average and 0.10 at most with a thicker slab (9 holes, in PBEsol); by 0.01 eV on average and 0.08 at most with a finer k-mesh (15 holes, in PBEsol); by 0.03 eV on average and 0.13 at most with a cutoff of 600 eV and exact projectors (9 holes, in r²SCAN). Between our thin slabs of one compound, the distance of the substrate's own lines from each other varies by up to about 0.4 eV (0.7 in SrTiO₃). No shift of a surface species from a free molecule was checked against measurements, and such a one also has the error of the face's vacuum level. The lines are for this coverage, and include the field of the species in the other cells. In three PBEsol tests outside metals, a quarter of the coverage moved a line by 0.14 to 0.37 eV, or 14 to 27% of the species' change to the vacuum level. A line also depends on its structure: bonds 0.02 Å shorter moved one molecule's Hf 4f by 0.22 eV.", "substrate": {"about": "Its own lines are of a hole on one atom near the clean slab's middle, which is only 5 Å under its outermost atoms, moved by their initial-state shifts to the mean of that element's atoms there.", "binding_energy_eV": {"Si 2p3/2": {"r²SCAN": 108.86, "HSE06": 108.91, "PBEsol": 108.59}, "O 1s": {"r²SCAN": 538.2, "HSE06": 538.17, "PBEsol": 538.16}}, "standard_deviation_of_those_atoms'_levels_in_r²SCAN_eV": {"Si": 0.18, "O": 0.16}, "electronic_permittivity_in_the_slab's_middle_in_r²SCAN": 2.3, "change_of_the_vacuum_level_from_the_clean_face's_in_r²SCAN_eV": -0.06}, "lines": [{"line": "N 1s", "atom": "N1", "which_is": "N in tBuNH2 (which has no bond to the surface), bonded to 2 H and C", "atoms_like_it_with_itself": 1, "bond_lengths_ang": {"H": [1.02, 1.02], "C": [1.49]}, "hydrogen_bonds": ["accepted from O, 1.45 Å from the H", "donated to O, 2.27 Å from the H", "donated to O, 2.05 Å from the H"], "height_over_the_clean_face's_outermost_heavy_atom_ang": -0.6, "binding_energy_eV": {"r²SCAN": 404.8, "HSE06": 404.84, "PBEsol": 404.79}, "shifts": [{"from": "free tBuNH2's N bonded to 2 H and C", "eV": {"r²SCAN": 0.28, "HSE06": 0.3, "PBEsol": 0.22}, "initial-state_part_in_r²SCAN_eV": 1.37, "final-state_part_in_r²SCAN_eV": -1.09}], "in_r²SCAN": {"bader_charge_without_and_with_the_hole_e": [-1.23, -1.25], "species'_gain_of_bader_electrons_with_the_hole": 0.17, "correction_for_the_hole's_images_already_included_eV": 2.3}}, {"line": "C 1s", "atom": "C2", "which_is": "C in tBuNH2 (which has no bond to the surface), bonded to N and 3 C", "atoms_like_it_with_itself": 1, "bond_lengths_ang": {"N": [1.49], "C": [1.52, 1.52, 1.53]}, "height_over_the_clean_face's_outermost_heavy_atom_ang": 0.2, "binding_energy_eV": {"r²SCAN": 291.45, "HSE06": 291.52, "PBEsol": 291.52}, "shifts": [{"from": "free tBuNH2's C bonded to N and 3 C", "eV": {"r²SCAN": -0.03, "HSE06": -0.03, "PBEsol": -0.09}, "initial-state_part_in_r²SCAN_eV": 0.69, "final-state_part_in_r²SCAN_eV": -0.72}], "in_r²SCAN": {"bader_charge_without_and_with_the_hole_e": [0.4, -0.73], "species'_gain_of_bader_electrons_with_the_hole": 0.09, "correction_for_the_hole's_images_already_included_eV": 2.38}}, {"line": "C 1s", "atom": "C3", "which_is": "C in tBuNH2 (which has no bond to the surface), bonded to 3 H and C", "atoms_like_it_with_itself": 3, "bond_lengths_ang": {"H": [1.09, 1.09, 1.09], "C": [1.52]}, "height_over_the_clean_face's_outermost_heavy_atom_ang": 0.0, "binding_energy_eV": {"r²SCAN": 290.04, "HSE06": 290.05, "PBEsol": 290.01}, "shifts": [{"from": "free tBuNH2's C bonded to 3 H and C", "eV": {"r²SCAN": -0.31, "HSE06": -0.32, "PBEsol": -0.38}, "initial-state_part_in_r²SCAN_eV": 0.4, "final-state_part_in_r²SCAN_eV": -0.71}], "in_r²SCAN": {"bader_charge_without_and_with_the_hole_e": [-0.05, -1.12], "species'_gain_of_bader_electrons_with_the_hole": 0.06, "range_of_the_like_atoms'_initial-state_shifts_from_this_one_eV": [-0.01, 0.09], "correction_for_the_hole's_images_already_included_eV": 2.36}}], "agreement_of_the_functionals": {"shifts_whose_sign_they_agree_on": 2, "shifts_whose_sign_they_disagree_on": 0, "other_shifts_within_0.1_eV_of_zero_in_one_or_more": 1, "their_mean_span": "0.07 eV, or 35% of the shifts' mean size"}, "structure": {"about": "In Å, with z along the outward normal. The atoms with lines are numbered, and the rest of the species and the slab's nearest atoms follow.", "cell_ang": [[12.048, 0.0, 0.0], [-0.184, 12.041, 0.0], [0.0, 0.0, 23.0]], "atoms": ["N1 0.00 0.00 0.00", "C2 1.22 0.03 0.85", "C3 1.90 1.38 0.64", "C 0.77 -0.12 2.30", "C 2.17 -1.10 0.45", "H 0.08 0.67 2.57", "H 0.26 -1.08 2.44", "H 1.62 -0.09 2.97", "H 2.79 1.46 1.26", "H 2.21 1.51 -0.40", "H 1.22 2.20 0.90", "H 1.68 -2.07 0.57", "H 3.07 -1.09 1.06", "H 2.47 -1.00 -0.60", "H 0.29 0.04 -0.98", "H -0.48 -0.89 0.13", "H -0.97 1.05 0.19", "O -1.68 -2.55 0.21", "O 0.83 1.12 -2.90", "O -1.75 1.83 0.27", "H -1.84 -3.09 0.99", "O 1.10 3.73 -1.85", "O -2.17 -1.62 -2.13", "Si 0.43 -0.14 -3.89", "O 1.07 -1.53 -3.32", "O -0.72 4.30 -0.12", "Si -2.64 -2.77 -1.09", "Si 0.30 2.68 -2.81", "O -6.70 -2.72 -0.57", "O -1.20 2.70 -2.21", "O 2.07 -3.87 -2.27", "O -1.19 -0.17 -3.99", "O -5.63 -0.67 0.63", "Si -1.71 3.11 -0.68"]}, "run_times": ["the ground state of a slab in VASP, in PBEsol and then r²SCAN and then HSE06, with its answer to a field (117 atoms): 905 s on 16 vCPUs (Intel Xeon).", "a core hole of a slab in VASP, in PBEsol and then r²SCAN and then HSE06, 3 runs (117 atoms): 468 to 565 s each on 16 vCPUs (AMD EPYC, Intel Xeon)."]}